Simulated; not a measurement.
{"formula": "GdVO4", "space_group": "I4_1/amd", "property": "band gap", "method": {"name": "HSE06, without phonons or spin–orbit coupling", "program": "dft", "known_error": "In our tests on 35 oxides of early transition metals to which it gave over 4 eV, HSE06's gap was always wider than the measured one, mostly an edge of absorption, by 1.0 eV on average."}, "notes": ["HSE06 with spin–orbit coupling isn't set up here for magnets.", "The remaining notes are on the crystal's structure and ground state.", "r²SCAN can choose the wrong magnetic order, or give one to a crystal that really has none."], "structure": {"origin_choice": 2, "cell": {"a": 7.215, "c": 6.34}, "sites": [["Gd", "4a", 0, 0.75, 0.125], ["V", "4b", 0, 0.25, 0.375], ["O", "16h", 0, 0.0677, 0.2032]], "relaxed_in": "r²SCAN", "starting_structure": "a measured one from the Crystallography Open Database"}, "values": {"band_gap_eV": 4.52, "gap_type": "direct", "valence_top_at": "Γ", "conduction_bottom_at": "Γ", "least_direct_gap_eV": 4.52, "band_gap_with_spin_orbit_eV": null}, "ground_state": {"method": "r²SCAN", "program": "dft", "energy_above_hull_meV_per_atom": 0, "band_gap_eV": 3.38, "magnetic_order": "antiferromagnetic"}, "run_times": {"this_property": ["HSE06 single point (12 atoms, 3×3×3 k-mesh, spin-polarised): 17 s on 16 vCPUs (AMD EPYC)."]}}